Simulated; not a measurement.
{"formula": "La2Pt3ZnGa4", "space_group": "P-4m2", "property": "optical response and colour of a metal", "method": {"name": "r²SCAN", "program": "dft", "known_error": "In our tests on 21 metals, its reflectance near 633 nm missed the measured one by 4 percentage points in the median, but by 19 to 28 in copper, TiN and AuAl₂, and in an earlier test by 38 in VN."}, "notes": ["The spectrum is that of independent particles, without local fields or spin–orbit coupling. The free electrons' damping isn't calculated, but taken as 0.1 eV. The transitions between bands are smeared by 0.1 eV, and their lifetimes, which would smooth peaks and dips, are left out.", "A reflectance is a flat surface's at normal incidence, and the colour is that of its mirror reflection in daylight. They and ε are means over polarisations. The film is free-standing and has that mean ε, and the sunlight is AM1.5G. The sphere is far smaller than the wavelength, and a value for a range is a mean over photon energy.", "r²SCAN misplaces the f levels of La, so the transitions from or to them are unreliable.", "The lowest plasmon is taken as the first energy at which ε₁ rises through zero with an ε₂ under 2, or under 5 if that zero is sharp. The strongest peak of energy loss can lie far higher. Over 8 eV ε₁ often grazes zero, so the plasmon can be many eV wide, and another zero could have counted. Its energy hasn't been tested against measurement."], "values": {"unscreened_plasma_energy_of_free_electrons_eV": 4.4, "least_unscreened_plasma_energy_over_polarisations_eV": 2.75, "polarisation_of_plasmon_and_onset": "across c", "lowest_plasmon_eV": 13.59, "interband_onset_eV": null, "reflectance_percent": {"450 nm": 50, "550 nm": 55, "633 nm": 57, "650 nm": 58}, "permittivity_at_633_nm": {"ε1": -4.9, "ε2": 15}, "interband_ε2": {"0.5 eV": 71, "0.75 eV": 44, "1 eV": 27, "1.25 eV": 27, "1.5 eV": 24, "2 eV": 14, "3 eV": 7.3, "5 eV": 8.2}, "plasmonic_quality_−ε1/ε2_at_633_nm": 0.33, "colour_CIELAB": {"L*": 79, "a*": -1, "b*": 5, "C*": 5}, "sunlight_absorbed_by_an_opaque_piece_percent": 38, "daylight_through_a_10_nm_film_percent": 30, "width_of_hyperbolic_range_eV": 0.0, "absorption_of_a_small_sphere_in_water_um2_per_um3": {"400 to 700 nm": 23, "700 to 1350 nm": 5.5}, "mean_interband_ε2_from_800_to_2500_nm": 35}, "structure": {"cell": {"a": 4.332, "c": 10.443}, "sites": [["La", "2g", 0, 0.5, 0.2528], ["Pt", "1a", 0, 0, 0], ["Pt", "2g", 0, 0.5, 0.6289], ["Zn", "1b", 0.5, 0.5, 0], ["Ga", "1c", 0.5, 0.5, 0.5], ["Ga", "1d", 0, 0, 0.5], ["Ga", "2g", 0, 0.5, 0.8684]], "relaxed_in": "r²SCAN", "starting_structure": "a calculated one from the Alexandria database"}, "ground_state": {"method": "r²SCAN", "program": "dft", "energy_above_hull_meV_per_atom": 16, "magnetic_order": "none"}, "notes_on_the_results": {"notes": ["The free electrons' plasma energy is 4.40 eV (5.0 across c and 2.7 along c). The plasmon is given for light polarised across c, where the crystal conducts best. That polarisation's ε₁ first rises through zero at 3.22 eV, but with an ε₂ of 7.9 that is too damped to count as a plasmon. The lowest zero that is sharp, or has little loss, is the plasmon at 13.59 eV.", "Up to 8 eV, the mean ε₂ of the transitions between bands has a local peak of 9.5 at 4.8 eV. For light polarised across c, the ε₂ of the transitions between bands is already over 1 at 0.3 eV, the lowest energy that is looked at, so no onset is given. A clear window, in which it stays under 1 just above the plasmon, is looked for only where the plasmon lies under 5 eV.", "At 633 nm, depending on the polarisation, it reflects 54% across c and 63% along c, a contrast of 9 points.", "Between 0.5 and 5 eV, a small sphere of it in water absorbs with its most prominent peak at 2.99 eV, where its cross-section for each volume is 38 μm² per μm³ and ε is −2.4 + 7.5i for the polarisation that absorbs most. By 5 eV that cross-section has risen further, to 62. The sphere's plasmon needs ε₁ near −3.5 and a small ε₂.", "From 4.16 eV to 4.74 eV, ε₁ is negative for one polarisation and positive for another, and that is the widest of several such stretches. But to count as hyperbolic it has to be larger in size than ε₂ in both, and no such range is 0.05 eV wide. Within that stretch it comes nearest at 4.45 eV, where ε is 0.39 + 8.3i across c and −0.42 + 8.8i along c."]}, "run_times": {"this_property": ["r²SCAN single point with independent-particle optics (10 atoms, 294 k-points, 147-point k-mesh for the optics, 170 bands, k·p interpolation between the k-points): 2.5 min on 4 vCPUs (AMD EPYC)."]}}